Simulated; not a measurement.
{"formula": "CsOH", "space_group": "Cmc2_1", "property": "relaxed structure and ground state", "method": {"name": "revPBE+D3", "program": "dft", "in_general": "The crystal is relaxed with density functional theory in a plane-wave PAW code, using revPBE+D3, with spin. That is revPBE, a GGA functional, with the D3(BJ) correction for dispersion forces. DFT starts from a learned potential's guess (PET-MAD or PET-OMat) where that lies near the starting structure, and from the starting structure too where the guess goes far. A few collinear magnetic orders are tried wherever a moment survives, and the relaxation keeps the starting symmetry unless such an order lowers it. All this is at 0 K, for perfectly ordered crystals, without zero-point energy, spin–orbit coupling or a Hubbard U.", "caveats": ["At room temperature it is in Cmcm, with each H in one of two places at random. This is an ordered model of it."]}, "values": {"volume_Å3_per_atom": 19.69, "density_g_per_cm3": 4.21, "formation_energy_eV_per_atom": -1.322, "band_gap_eV": 3.82, "least_direct_gap_eV": 3.82, "magnetic_order": "none"}, "structure": {"cell": {"a": 4.457, "b": 11.755, "c": 4.51}, "sites": [["Cs", "4a", 0, 0.1392, 0], ["O", "4a", 0, 0.3992, 0.0392], ["H", "4a", 0, 0.4609, 0.8945]], "relaxed_in": "revPBE+D3", "starting_structure": "a calculated one from the Materials Project", "before_relaxation": {"space_group": "Cmc2_1", "cell": {"a": 4.322, "b": 11.383, "c": 4.504}, "sites": [["Cs", "4a", 0, 0.1384, 0], ["O", "4a", 0, 0.4083, 0.0287], ["H", "4a", 0, 0.467, 0.8709]]}}, "notes_on_the_results": {"notes": ["Relaxed CsOH: space group Cmc2_1, 6 atoms in the primitive cell, 19.69 Å³ per atom, 4.21 g/cm³", "Neighbours: Cs has 7 O at 3.06 to 3.60 Å. O has 1 H at 0.98 Å and 7 Cs at 3.06 to 3.60 Å. H has 1 O at 0.98 Å, and faces 1 O at 2.30 Å (O–H···O 178°). The shortest Cs–Cs distance is 3.97 Å.", "The strongest bonds, judged by their lengths, form a three-dimensional network, which would be layers without the Cs–O bonds of 3.60 Å or more.", "Formation energy: −1.322 eV per atom, from bcc Cs (space group Im-3m), O₂ molecules and H₂ molecules.", "Magnetism: no moments survive from a start with parallel spins.", "Band gap (revPBE+D3): 3.82 eV, direct, at Γ."]}, "run_times": {"this_calculation": ["revPBE+D3 single point, 2 runs (6 atoms): 7 s (96 k-points, spin-polarised) and 9 s (320 k-points) on 4 vCPUs (Intel Xeon).", "revPBE+D3 relaxation (6 atoms, 96 k-points, 8 steps): 10 s on 4 vCPUs (Intel Xeon).", "revPBE+D3 single point with band energies, 2 runs (6 atoms, 72 k-points): 5 s (bands at 14 k-points) and 10 s (bands at 104 k-points) on 4 vCPUs (Intel Xeon).", "s-dftd3, D3 dispersion energies at several volumes (6 atoms): 1 s on 4 vCPUs (AMD EPYC).", "Together these used 2.8 vCPU-minutes."]}}